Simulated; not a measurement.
{"formula": "C14H16O", "space_group": "P-1", "property": "effective masses", "method": {"name": "r²SCAN+rVV10 without spin–orbit coupling or phonons, as the bare bands' conductivity masses, averaged over each edge's carriers at 300 K", "program": "The DFT code and BoltzTraP2 26.3.1"}, "notes": ["A carrier's mass is the harmonic mean over directions.", "The distance to the next band is the least at one k-point, among the states within 0.1 eV of the edge.", "Values are capped at 50 mₑ. A heavier mass is only rough, and the interpolation's noise can make it far too light.", "Coordinates of k are in the reciprocal axes of the conventional cell.", "The remaining notes are on the crystal's structure and ground state.", "In a crystal of molecules, the gap in r²SCAN+rVV10 was typically 35 to 45% narrower than by G₀W₀ in our tests."], "caution": "Some of these results are doubtful; see the notes after them.", "values": {"electron_mass_mₑ": 5.3, "electron_masses_by_direction_mₑ": {"at 3° from b": 2.2, "at 12° from [10−1]": 13, "at 10° from [101]": 38}, "electron_density_of_states_mass_mₑ": 7.8, "effective_density_of_conduction_states_at_300_K_per_cm3": 5.5e+20, "conduction_bottom_at": "near k = (0.33, 0.56, 0.42)", "distance_to_the_next_conduction_band_eV": 0.18, "hole_mass_mₑ": 9.8, "hole_masses_by_direction_mₑ": {"at 6° from b": 4.5, "at 12° from the normal to the ab plane": 14, "at 2° from the normal to the bc plane": "over 50"}, "hole_density_of_states_mass_mₑ": 12, "effective_density_of_valence_states_at_300_K_per_cm3": 1e+21, "valence_top_at": "zone-boundary point k = (0, 0, 0.5)", "distance_to_the_next_valence_band_eV": 0.0}, "structure": {"cell": {"a": 7.245, "b": 7.995, "c": 9.047, "alpha": 83.52, "beta": 80.81, "gamma": 80.62}, "sites": [["C", "2i", 0.1863, 0.0981, 0.1076], ["C", "2i", 0.1853, 0.8922, 0.3393], ["C", "2i", 0.2234, 0.1207, 0.9381], ["C", "2i", 0.2219, 0.9117, 0.1682], ["C", "2i", 0.2421, 0.3971, 0.1214], ["C", "2i", 0.2397, 0.295, 0.8673], ["C", "2i", 0.246, 0.3257, 0.7112], ["C", "2i", 0.2527, 0.4269, 0.9537], ["C", "2i", 0.2665, 0.184, 0.3471], ["C", "2i", 0.2656, 0.4855, 0.6399], ["C", "2i", 0.274, 0.587, 0.8799], ["C", "2i", 0.2802, 0.6166, 0.7251], ["C", "2i", 0.2977, 0.2109, 0.1757], ["C", "2i", 0.306, 0.9967, 0.4044], ["H", "2i", 0.0347, 0.146, 0.1377], ["H", "2i", 0.0351, 0.9353, 0.3768], ["H", "2i", 0.0961, 0.4391, 0.1725], ["H", "2i", 0.1193, 0.2355, 0.3883], ["H", "2i", 0.1328, 0.8393, 0.1218], ["H", "2i", 0.2141, 0.7577, 0.38], ["H", "2i", 0.2339, 0.2212, 0.6487], ["H", "2i", 0.2805, 0.9827, 0.5274], ["H", "2i", 0.2695, 0.5084, 0.5191], ["H", "2i", 0.2854, 0.6908, 0.9437], ["H", "2i", 0.2954, 0.743, 0.6717], ["H", "2i", 0.3302, 0.4772, 0.1604], ["H", "2i", 0.3568, 0.2581, 0.391], ["H", "2i", 0.3691, 0.8588, 0.1296], ["H", "2i", 0.4488, 0.1725, 0.137], ["H", "2i", 0.4557, 0.9488, 0.3706], ["O", "2i", 0.2397, 0.0009, 0.8612]], "relaxed_in": "r²SCAN+rVV10", "starting_structure": "a measured one from the Crystallography Open Database"}, "ground_state": {"method": "r²SCAN+rVV10", "program": "dft", "energy_above_hull_meV_per_atom": 106, "magnetic_order": "none"}, "notes_on_the_results": {"notes": ["Holes, whose edge lies at the zone-boundary point k = (0, 0, 0.5): 4.54 mₑ at 6° from b, 13.6 at 12° from the normal to the ab plane and 73 at 2° from the normal to the bc plane, with a harmonic mean of 9.75. Their density-of-states mass, with all bands and valleys, is 11.6 mₑ. At the edge's own wavevector, the next band lies 0.04 eV lower. Among the states within 0.1 eV of the edge, that vertical distance falls to zero.", "HSE06 puts the conduction bottom at zone-boundary point k = (0.5, 0.5, 0.5), so the electrons' masses may differ from these.", "HSE06 puts the valence top at zone-boundary point k = (0.5, 0.5, 0.5), so the holes' masses may differ from these.", "The remaining notes are on the crystal's structure and ground state.", "Its volume ends 7% smaller than in the measured structure from which it began. The calculation leaves out thermal and zero-point expansion."], "on_the_method": {"known_error": "We have no test on crystals of molecules or on bands as narrow as its electrons' and holes', whose masses depend strongly on the functional, and whose real carriers often hop as small polarons."}}, "run_times": {"this_property": ["r²SCAN+rVV10 single point with band energies, 5 runs (62 atoms, 24 k-points): from 9 s (bands at 2 k-points) to 49 s (bands at 320 k-points) on 16 vCPUs (AMD EPYC), summing to 2.2 min.", "BoltzTraP2, band interpolation and Boltzmann transport (62 atoms, 5 bands, 329 irreducible k-points): 3 s on 4 vCPUs (Intel Xeon).", "Together these used 36 vCPU-minutes."]}}